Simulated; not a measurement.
{"formula": "Cu3In2(PO4)4", "space_group": "P2_1/c", "property": "magnetic ground state among collinear orders", "method": {"name": "r²SCAN", "program": "dft", "known_error": "On insulators without a U in our tests, it told rightly whether a magnet has a net moment or is an antiferromagnet in 124 of 135, missed measured ordered moments by 0.4 μB on average, and gave an order to 9 of 22 that really have none. Its competing phases and elements may have used one too. Put on one zero, their energies agreed within 0.13 meV per atom in nine of ten, but about one magnetic run in fifty ended in another state."}, "notes": ["The moments are spins alone, and a site's is that within a sphere whose radius is about 0.4 of its atom's shortest bond.", "A label such as Cu1 counts that element's sites, in the structure's order."], "caution": "Some of these results are doubtful; see the notes after them.", "structure": {"cell": {"a": 8.94, "b": 8.829, "c": 7.882, "beta": 107.78}, "sites": [["Cu", "2a", 0, 0, 0], ["Cu", "4e", 0.4053, 0.1277, 0.388], ["In", "4e", 0.2444, 0.5005, 0.2464], ["P", "4e", 0.0866, 0.1883, 0.356], ["P", "4e", 0.4011, 0.6623, 0.6589], ["O", "4e", 0.061, 0.6396, 0.1035], ["O", "4e", 0.0872, 0.1354, 0.8428], ["O", "4e", 0.1109, 0.1262, 0.1867], ["O", "4e", 0.2375, 0.1335, 0.5071], ["O", "4e", 0.268, 0.6105, 0.5003], ["O", "4e", 0.4045, 0.6622, 0.19], ["O", "4e", 0.4053, 0.5843, 0.833], ["O", "4e", 0.4366, 0.1474, 0.8805]], "relaxed_in": "r²SCAN", "starting_structure": "a measured one from the Crystallography Open Database"}, "values": {"magnetic_order": "antiferromagnetic", "kind_of_order_is_decided_in_this_method": true, "net_moment_μB_per_formula_unit": 0.0, "site_moments_μB": {"Cu1": [0.71, -0.71], "Cu2": [0.7, -0.7], "O2": [0.05, -0.05], "O3": [0.03, -0.03], "O4": [0.05, -0.05], "O6": [0.06, -0.06], "O7": [0.04, -0.04], "O8": [0.06, -0.06]}, "list_of_orders": [{"order": "the ground state's order (spins opposed in none of the Cu2–Cu2 pairs at 3.04 Å, none of the Cu1–Cu2 pairs at 4.12 Å and all of the Cu2–Cu2 pairs at 4.49 Å)", "energy_meV_per_magnetic_atom": -5.8}, {"order": "spins opposed in all of the Cu2–Cu2 pairs at 3.04 Å, half of the Cu1–Cu2 pairs at 4.12 Å and none of the Cu2–Cu2 pairs at 4.49 Å", "energy_meV_per_magnetic_atom": -5.4}, {"order": "spins opposed in none of the Cu2–Cu2 pairs at 3.04 Å, all of the Cu1–Cu2 pairs at 4.12 Å and all of the Cu2–Cu2 pairs at 4.49 Å", "energy_meV_per_magnetic_atom": -4.7}, {"order": "parallel spins", "energy_meV_per_magnetic_atom": 0}]}, "ground_state": {"method": "r²SCAN", "program": "dft", "energy_above_hull_meV_per_atom": 2}, "notes_on_the_results": {"notes": ["By their coarse meshes of k-points, the list's energies can be several meV off.", "Spins are parallel out to 4.12 Å, and opposed in all of the Cu2–Cu2 pairs at 4.49 Å and in all of the Cu1–Cu2 pairs at 5.16 Å. The spins form alternating (1 0 −1) layers, 3.4 Å apart.", "This is the lowest state found from 19 collinear starts. The list's distances and energies, per Cu, are from rougher runs with fewer k-points, on the structure relaxed from parallel spins. With the full k-points, and relaxed only where that promised a gain, this state lies 5.8 meV per Cu below parallel spins. Relaxing this order promised next to no gain, so its structure is the one to which the parallel start relaxed. The list leaves out further states, from −4.3 up.", "Without a U, the gap in r²SCAN of a compound with moments on an open d shell can be several times too narrow."]}}